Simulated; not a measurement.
{"formula": "Sr2ZnAs2", "space_group": "Cmc2_1", "property": "large polarons", "method": {"name": "r²SCAN+rVV10, by Fröhlich's model and Feynman's solution of it, from the band masses, the Born charges and the vibrations at Γ, with the response to a field in r²SCAN", "program": "dft", "known_error": "In our tests on six simple semiconductors and halides, the electrons' coupling lay within 20% of the value that follows from measurements in five (listed by Devreese, arXiv:cond-mat/0004497) and was half of it in CuCl (whose measured phonon we took from memory), and holes, edges of d or f bands and compounds of Pb, Bi or Po weren't tested."}, "notes": ["Spin–orbit coupling is left out. Where an edge is made of the levels of As, other than s levels, it can change that carrier's mass severalfold, and the other values change with the mass.", "Masses are in electron masses, at the polar phonons' energy from each band edge, and α is the Fröhlich coupling. The model leaves out short-range forces, which can trap a carrier whatever its α."], "caution": "Some of these results are doubtful; see the notes after them.", "structure": {"cell": {"a": 4.323, "b": 16.443, "c": 7.539}, "sites": [["Sr", "4a", 0, 0.0326, 0], ["Sr", "4a", 0, 0.2065, 0.3288], ["Zn", "4a", 0, 0.4075, 0.1462], ["As", "4a", 0, 0.1659, 0.7259], ["As", "4a", 0, 0.4372, 0.7949]], "relaxed_in": "r²SCAN+rVV10", "starting_structure": "a calculated one from the Open Quantum Materials Database"}, "values": {"electron_frohlich_coupling": 0.459, "electron_polaron_binding_meV": 11, "electron_polaron_mass_m_e": 0.16, "hole_frohlich_coupling": 0.796, "hole_polaron_binding_meV": 18, "hole_polaron_mass_m_e": 0.38, "mean_longitudinal_polar_phonon_meV": 23}, "ground_state": {"method": "r²SCAN+rVV10", "program": "dft", "energy_above_hull_meV_per_atom": 5, "magnetic_order": "none"}, "notes_on_the_results": {"notes": ["ε∞ is 9.06 and ε₀ is 16.4, and 1/ε∞ − 1/ε₀, as a mean over directions, is 0.0493. The longitudinal polar modes that screen most lie between 17 and 27 meV.", "Electrons, at Γ: the conductivity mass is 0.15, and α uses ⟨√m⟩² = 0.15. Summed over the polar modes, α is 0.46, and with a mean phonon of 23 meV the length √(ħ/2mω) is 33.5 Å. The polaron is bound by 10.8 meV, and its mass is 0.16.", "Holes, at Γ: the conductivity mass is 0.31, and α uses ⟨√m⟩² = 0.41. Summed over the polar modes, α is 0.80, and with a mean phonon of 23 meV the length √(ħ/2mω) is 20.1 Å. The polaron is bound by 18.4 meV, and its mass is 0.38. With the band's anisotropy, the coupling is taken to add to the polaron's mass as α = 1.06 would in a round band. By direction and band, the masses run from about 0.13 to 1.1 or more, so one mass stands for them only roughly.", "With so narrow a calculated gap, ε∞ and a light band's mass can be far off, and the polarons' values with them.", "The remaining notes are on the crystal's structure and ground state.", "The crystal lies 5 meV per atom above another structure of this formula, one built by analogy with a form of Ba₂ZnAs₂, in space group Ibam.", "At its size, the gap in r²SCAN+rVV10 is typically 20 to 40% too narrow, by our tests, and can be under half the real one."]}, "run_times": {"this_property": ["r²SCAN+rVV10 finite-difference Γ-point phonons with their ground state (10 atoms, 80 k-points): 73 s on 16 vCPUs (AMD EPYC).", "r²SCAN DFPT permittivity and Born charges with their ground state (10 atoms, 80 k-points, 270-point k-mesh for the density and further k-points of its own for the field's response): 2.1 min on 16 vCPUs (AMD EPYC).", "r²SCAN+rVV10 single point with band energies (10 atoms, 80 k-points, bands at 56 k-points): 12 s on 16 vCPUs (AMD EPYC).", "Together these used 57 vCPU-minutes."]}}